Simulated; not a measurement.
{"title": "Ligand's substitution by a radical, on α-cristobalite SiO₂(101) with 4.9 single silanols per nm²: first SiH(NMe₂)₃ binds at O–H and loses NMe₂ as HNMe₂; and in this step the radical OH replaces the grafted group's H, which leaves as a radical", "sort": "ligand's substitution by a radical", "process": "Steps of this sort occur in a plasma's half-cycle of atomic layer deposition. These molecules and this surface are one of many combinations that were calculated for comparison, and need not be a working process.", "equation": "O–SiH(NMe₂)₂* + OH → O–Si(NMe₂)₂(OH)* + H", "notation": "A star marks what is bound to the surface. The atoms before a grafted atom count the surface's hydrogens that its ligands have taken, and it may be bonded to more. NMe₂ is dimethylamido.", "surface": "α-cristobalite SiO₂(101) with 4.9 single silanols per nm², carrying the product of O–H* + SiH(NMe₂)₃ → O–SiH(NMe₂)₂* + HNMe₂. Its Si atom is bonded to one O of the face's own", "molecules": ["SiH(NMe₂)₃, tris(dimethylamino)silane (3DMAS)", "OH, hydroxyl radical"], "series": [{"series": "on α-cristobalite SiO₂(101) with 4.9 single silanols per nm²: first SiH(NMe₂)₃ binds at O–H and loses NMe₂ as HNMe₂; and in this step the radical OH replaces the grafted group's L, which leaves as a radical", "what_changes": "which ligand L reacts", "here": "H"}, {"series": "on α-cristobalite SiO₂(101) with 4.9 single silanols per nm²: first SiH(NMe₂)₃ binds at O–H and loses NMe₂ as HNMe₂; and in this step the radical R replaces the grafted group's H, which leaves as a radical", "what_changes": "the radical R", "here": "OH"}], "method": {"slab": "The slab was cut from the bulk crystal, with two sheets of tetrahedra. Its lowest layers are held at the bulk's places, and their cut bonds are capped with H. Its top was annealed with the learned potential PET-MAD-S 1.6, and r²SCAN+rVV10 then chose among several forms. The cell has r²SCAN+rVV10's own lattice constants. For this record DFT relaxed all but the 40 held atoms of the slab's 131 (Si₃₃C₄H₂₈N₂O₆₄), in a periodic cell of 12.86 by 12.86 Å at 99° (1.63 nm²) that is 25 Å high.", "dft": "Plane-wave PAW DFT in our DFT code, with a cutoff of 540 eV (around which the plane waves fade out), the Γ point alone, Gaussian smearing of 0.01 eV and a dipole correction. Each gas is one molecule in a box, at the same cutoff. Structures were converged on r²SCAN+rVV10's own forces, to 0.03 eV/Å unless a doubt says otherwise, by our optimiser, in which a learned potential only chooses the next point. Each energy is then a single point with a search for lower electronic states, magnetic ones included. The values in HSE06-D3(BJ), rev-vdW-DF2, RPBE and ωB97M-V are such single points on r²SCAN+rVV10's structures, and not those methods' own minima or saddles. RPBE has no dispersion term, so can put a state that dispersion binds, as it does a large adsorbed molecule, far too high.", "search": "The radical was set down by rule at the most open site, and the path was sought in DFT from there. A wider search, with a learned potential, gave no path that DFT followed without other bonds changing. Each saddle has a negative curvature in DFT, and was followed down on both sides. Another path, or another reaction altogether, may exist.", "clusters": "A value “on a cluster” is the slab's in ωB97M-V, plus the named method's less ωB97M-V's on H7N2O2Si, which is cut from each structure around the reacting atoms, with H on its 5 cut bonds. A gas is its own cluster. Those runs are our DFT code's, all-electron and scalar-relativistic, with the functionals in x2c-TZVPPall with added diffuse functions, and with no counterpoise correction. CCSD(T) is on restricted Hartree–Fock orbitals, with a frozen core and frozen natural orbitals, in x2c-TZVPPall, and MP2 adds the step to x2c-QZVPPall with diffuse functions, without extrapolating. Whatever the cluster leaves out, such as most of a molecule's binding by dispersion, stays the hybrid's. As a test of the cut, the change from r²SCAN+rVV10 to ωB97M-V in the reaction energy differs by 0.02 eV between cluster and slab, or 1% of that value.", "zero_point_terms": "They are harmonic, from the vibrations of 7 atoms at and around the reacting bonds, with all the others held. Each is for r²SCAN+rVV10's own states, and needn't suit a method whose value is between others.", "warnings": "The optimiser's points go through the program's interface for dynamics, which can warn of a trajectory's energy whenever the search jumps to an unrelated structure. A real change of electronic state at a given structure shows against its single point, and is then listed as a doubt."}, "known_errors": ["This sort of step hasn't been checked against measurements. Where 17 of our saddles' energies from the gas were set against experiments, mostly for small molecules on silicon and metals, r²SCAN+rVV10 was off by 0.38 eV on average (70% of their mean size), and too low in 16. On the same structures the error was 0.30 eV (55%) in rev-vdW-DF2, 0.28 eV (51%) in RPBE.", "On our structures, mostly of non-metals, VASP's single points repeated 133 of r²SCAN+rVV10's barriers to 0.008 eV on average (1% of their mean size), and 159 reaction energies to 0.012 eV (1%). A finer k-mesh moved such values by under 0.01 eV on average (under 1%), and by 0.17 eV at most.", "Energies are electronic ones, extrapolated to no smearing, with no zero-point, thermal or entropy terms and no spin–orbit coupling. They hold for this slab and coverage, and the slab's size wasn't varied for this case."], "doubts": ["Some of these results are doubtful; see the notes after them."], "reacting_bonds": {"site_and_mechanism": "at the grafted Si", "bonds_to_form": ["Si112–O132"], "bonds_to_break": ["Si112–H113"]}, "outcome": "One saddle was found on the path. The path's largest rise is from the path's end to the products apart.", "values": [{"quantity": "barrier", "definition": "The energy of the saddle less that of the path's start.", "eV": {"r²SCAN+rVV10": 0.02, "CCSD(T) on a cluster": -0.1, "HSE06-D3(BJ)": -0.03, "rev-vdW-DF2": 0.05, "RPBE": 0.03, "ωB97M-V": -0.07}, "agreement": "The slab's 4 methods with dispersion disagree on the sign, and span 0.12 eV.", "zero_point_term_to_add_eV": {"r²SCAN+rVV10": -0.06}}, {"quantity": "saddle's energy from the gas", "definition": "The energy of the saddle less that of the reactants apart. It's negative where the saddle lies below the gas's level.", "eV": {"r²SCAN+rVV10": -1.76, "CCSD(T) on a cluster": -1.47, "HSE06-D3(BJ)": -1.54, "rev-vdW-DF2": -1.78, "RPBE": -1.2, "ωB97M-V": -1.49}, "agreement": "The slab's 4 methods with dispersion agree on the sign, and span 0.29 eV, or 16% of r²SCAN+rVV10's value. RPBE, without dispersion, has the same sign as r²SCAN+rVV10.", "zero_point_term_to_add_eV": {"r²SCAN+rVV10": 0.02}}, {"quantity": "reverse barrier", "definition": "The energy of the saddle less that of the path's end.", "eV": {"r²SCAN+rVV10": 0.04, "CCSD(T) on a cluster": 0.16, "HSE06-D3(BJ)": 0.07, "rev-vdW-DF2": 0.0, "RPBE": 0.02, "ωB97M-V": 0.12}, "agreement": "The slab's 4 methods with dispersion span 0.12 eV.", "zero_point_term_to_add_eV": {"r²SCAN+rVV10": 0.03}}, {"quantity": "largest rise", "definition": "Each method's own largest rise from one state to a later one, between the reactants and the products, among the states that it calculated. In r²SCAN+rVV10 it's from the path's end to the products apart.", "eV": {"r²SCAN+rVV10": 0.19, "CCSD(T) on a cluster": 0.0, "HSE06-D3(BJ)": 0.03, "rev-vdW-DF2": 0.27, "RPBE": 0.03, "ωB97M-V": 0.0}, "agreement": "The slab's 4 methods with dispersion span 0.27 eV, or 142% of r²SCAN+rVV10's value.", "zero_point_term_to_add_eV": {"r²SCAN+rVV10": -0.08}}, {"quantity": "adsorption energy, with the surface already a radical", "definition": "The energy of the path's start less that of the reactants apart. In that state the surface already has unpaired spins, so the gas isn't merely adsorbed. That state is only where the aimed path led.", "eV": {"r²SCAN+rVV10": -1.78, "CCSD(T) on a cluster": -1.37, "HSE06-D3(BJ)": -1.51, "rev-vdW-DF2": -1.82, "RPBE": -1.22, "ωB97M-V": -1.42}, "agreement": "The slab's 4 methods with dispersion agree on the sign, and span 0.40 eV, or 22% of r²SCAN+rVV10's value. RPBE, without dispersion, has the same sign as r²SCAN+rVV10.", "zero_point_term_to_add_eV": {"r²SCAN+rVV10": 0.09}}, {"quantity": "reaction energy", "definition": "The energy of the products apart less that of the reactants apart. It's negative where the step releases energy. The surface after was relaxed from this path's end, and may not be in its lowest form.", "eV": {"r²SCAN+rVV10": -1.61, "CCSD(T) on a cluster": -1.65, "HSE06-D3(BJ)": -1.58, "rev-vdW-DF2": -1.56, "RPBE": -1.26, "ωB97M-V": -1.64}, "agreement": "The slab's 4 methods with dispersion agree on the sign, and span 0.08 eV, or 5% of r²SCAN+rVV10's value. RPBE, without dispersion, has the same sign as r²SCAN+rVV10.", "zero_point_term_to_add_eV": {"r²SCAN+rVV10": -0.08}}, {"quantity": "reaction energy to the lowest product found", "definition": "The same equation's energy, to the lowest product of a separate search over sites and conformers, which a learned potential proposed and DFT relaxed. No path to that product was calculated. This case's series take this value. Its route or site, before it relaxed: at the grafted Si. In it Si112 is bonded to O104, O132, N115 and N124; O132 is bonded to H133 and Si112.", "eV": {"r²SCAN+rVV10": -1.91, "HSE06-D3(BJ)": -1.89, "rev-vdW-DF2": -1.83, "RPBE": -1.58, "ωB97M-V": -1.93}, "agreement": "The slab's 4 methods with dispersion agree on the sign, and span 0.10 eV, or 5% of r²SCAN+rVV10's value. RPBE, without dispersion, has the same sign as r²SCAN+rVV10."}, {"quantity": "reaction energy before anything leaves", "definition": "The energy of the path's end less that of the reactants apart.", "eV": {"r²SCAN+rVV10": -1.8, "CCSD(T) on a cluster": -1.63, "HSE06-D3(BJ)": -1.61, "rev-vdW-DF2": -1.77, "RPBE": -1.21, "ωB97M-V": -1.61}, "agreement": "The slab's 4 methods with dispersion agree on the sign, and span 0.19 eV, or 11% of r²SCAN+rVV10's value. RPBE, without dispersion, has the same sign as r²SCAN+rVV10.", "zero_point_term_to_add_eV": {"r²SCAN+rVV10": 0.0}}, {"quantity": "desorption energy of what leaves", "definition": "The energy of the products apart less that of the path's end. It includes the surface's relaxation afterwards, and no barrier to it was searched for.", "eV": {"r²SCAN+rVV10": 0.19, "CCSD(T) on a cluster": -0.02, "HSE06-D3(BJ)": 0.03, "rev-vdW-DF2": 0.22, "RPBE": -0.05, "ωB97M-V": -0.04}, "agreement": "The slab's 4 methods with dispersion disagree on the sign, and span 0.26 eV, or 137% of r²SCAN+rVV10's value. RPBE, without dispersion, has the opposite sign to r²SCAN+rVV10.", "zero_point_term_to_add_eV": {"r²SCAN+rVV10": -0.08}}], "rate_constants": {"about": "log₁₀ of rates in s⁻¹ over one saddle at one site, by harmonic transition-state theory. Each takes its method's energies, and r²SCAN+rVV10's quantum vibrations of the atoms that the zero-point terms cover, with those under 50 cm⁻¹ raised to that. The spread is that of the methods with dispersion. It isn't the whole error, since tunnelling, other paths, anharmonic motion and the other atoms' entropy are left out. None is given where a barrier is too low for the theory, or from a molecule that the method binds by under 3kT. They haven't been checked against measurements, and aren't rates of growth or etching.", "tables": [{"of": "Backwards from the path's end over the saddle. The molecule can desorb instead, so this doesn't rank gases by how readily they react.", "rates": [{"celsius": 100, "log10_per_second": {"r²SCAN+rVV10": 11.6, "CCSD(T) on a cluster": null, "HSE06-D3(BJ)": null, "rev-vdW-DF2": null, "RPBE": null, "ωB97M-V": null}}]}]}, "states": {"about": "All of these are r²SCAN+rVV10's, unless a key names another method. An atom's number is its place in the cell, and a bonded neighbour is any atom within about 1.3 times the sum of the covalent radii, which at a saddle can be a mere contact. Energies count from the surface before the step, with any arriving gas far away. An imaginary wavenumber is from DFT's curvature along a direction that the optimiser's model gave, so its size is a lower limit. Stiff vibrations are the harmonic ones above 1300 cm⁻¹, of the atoms around the reacting bonds alone. Atoms' moments are Hirshfeld's. A slab's gap and edges are those of the whole thin slab at its k-points, surface states and underside included, so they aren't the material's own. Where a molecule has no bound empty level, its LUMO is a state of its box. The dipole is the whole cell's, and is positive where its positive end is on top.", "in_order": [{"state": "the surface before the step", "is": "a minimum", "lengths_Å": {"Si112–H113": 1.48}, "stiff_vibrations_per_cm": [2229], "bonded_neighbours_Å": {"Si112": "H113 1.48, O104 1.63, N124 1.69, N115 1.76", "H113": "Si112 1.48"}, "bader_charges_e": {"Si112": 3.16, "H113": -0.71}, "gap_eV": {"r²SCAN+rVV10": 4.43, "HSE06-D3(BJ)": 5.27}, "band_edges_from_the_vacuum_eV": {"r²SCAN+rVV10": {"highest_filled": -5.44, "lowest_empty": -1.01}, "HSE06-D3(BJ)": {"highest_filled": -6.13, "lowest_empty": -0.86}}, "dipole_e_Å": 0.44}, {"state": "the arriving gas", "is": "a molecule of HO", "stiff_vibrations_per_cm": [3717], "bonded_neighbours_Å": {"O132": "H133 0.97"}, "bader_charges_e": {"O132": -0.56}, "moments_muB": {"molecule": 1.0, "O132": 0.96}, "homo_lumo_gap_eV": {"r²SCAN+rVV10": 2.34, "HSE06-D3(BJ)": 4.1}}, {"state": "the path's start", "is": "a minimum", "energy_eV": -1.78, "lengths_Å": {"Si112–O132": 1.65, "Si112–H113": 1.68}, "stiff_vibrations_per_cm": [1335, 3874], "bonded_neighbours_Å": {"Si112": "O132 1.65, O104 1.67, H113 1.68, N115 1.78, N124 1.79", "H113": "Si112 1.68", "O132": "H133 0.96, Si112 1.65"}, "bader_charges_e": {"Si112": 3.22, "H113": -0.44, "O132": -1.4, "sum over the atoms from the gas": -0.82}, "moments_muB": {"cell": 1.0, "N124": 0.43, "H113": 0.25}, "gap_eV": {"r²SCAN+rVV10": 1.84, "HSE06-D3(BJ)": 2.72}, "dipole_e_Å": 0.53}, {"state": "the saddle", "is": "a saddle", "energy_eV": -1.76, "lengths_Å": {"Si112–O132": 1.64, "Si112–H113": 1.97}, "angles_deg": {"H113–Si112–O132": 84}, "imaginary_wavenumber_per_cm": 149, "stiff_vibrations_per_cm": [3865], "bonded_neighbours_Å": {"Si112": "O132 1.64, O104 1.65, N124 1.73, N115 1.76", "H113": "none", "O132": "H133 0.96, Si112 1.64"}, "bader_charges_e": {"Si112": 3.24, "H113": -0.21, "O132": -1.42}, "moments_muB": {"cell": 1.0, "H113": 0.45, "N124": 0.29}, "gap_eV": {"r²SCAN+rVV10": 2.27, "HSE06-D3(BJ)": 3.06}, "dipole_e_Å": 0.44}, {"state": "the path's end", "is": "a minimum", "energy_eV": -1.8, "lengths_Å": {"Si112–O132": 1.63, "Si112–H113": 2.59}, "stiff_vibrations_per_cm": [3841], "bonded_neighbours_Å": {"Si112": "O104 1.63, O132 1.63, N124 1.72, N115 1.75", "H113": "none", "O132": "H133 0.96, Si112 1.63"}, "bader_charges_e": {"Si112": 3.27, "H113": -0.11, "O132": -1.43}, "moments_muB": {"cell": 1.0, "H113": 0.67, "N124": 0.17}, "gap_eV": {"r²SCAN+rVV10": 2.8, "HSE06-D3(BJ)": 3.61}, "dipole_e_Å": 0.31}, {"state": "the surface after the step", "is": "a minimum", "lengths_Å": {"Si112–O132": 1.63}, "stiff_vibrations_per_cm": [3893], "bonded_neighbours_Å": {"Si112": "O104 1.63, O132 1.63, N124 1.70, N115 1.75", "O132": "H133 0.96, Si112 1.63"}, "bader_charges_e": {"Si112": 3.27, "O132": -1.42}, "gap_eV": {"r²SCAN+rVV10": 4.47, "HSE06-D3(BJ)": 5.29}, "band_edges_from_the_vacuum_eV": {"r²SCAN+rVV10": {"highest_filled": -5.38, "lowest_empty": -0.92}, "HSE06-D3(BJ)": {"highest_filled": -6.09, "lowest_empty": -0.8}}, "dipole_e_Å": 0.54}, {"state": "the leaving gas", "is": "an atom of H", "bonded_neighbours_Å": {"H113": "none"}, "bader_charges_e": {"H113": 0.0}, "moments_muB": {"molecule": 1.0, "H113": 1.0}}]}, "structures": {"about": "Positions in Å of the reacting groups and the atoms that hold them, with the vacuum along +z. The slab is periodic in its plane, so two bonded atoms may be printed a cell apart. The minima and saddles are r²SCAN+rVV10's.", "the path's start": "O104 4.85 11.47 14.11; Si112 4.63 11.80 15.74; H113 4.48 12.42 17.29; N115 2.92 11.29 15.83; N124 5.04 13.54 15.69; O132 5.80 10.77 16.26; H133 5.89 10.72 17.21", "the saddle": "O104 4.87 11.47 14.10; Si112 4.61 11.77 15.70; H113 4.46 12.44 17.55; N115 2.93 11.28 15.87; N124 4.93 13.46 15.91; O132 5.75 10.77 16.33; H133 5.77 10.73 17.29", "the path's end": "O104 4.90 11.49 14.13; Si112 4.55 11.75 15.69; H113 4.42 12.74 18.08; N115 2.89 11.23 15.87; N124 4.76 13.40 16.13; O132 5.62 10.81 16.49; H133 5.59 10.88 17.44"}, "notes_on_the_results": {"doubts": ["In the path's start the surface's own atoms have moments of 0.9 μB in all, where they had almost none. So an electron has already passed, or a bond has opened, and any value that counts from that state isn't from the unreacted gas.", "The radical takes a hydrogen bond from a surface OH neither at the path's start nor at its top saddle. "]}, "run_times": ["search for the lowest product with the learned potential PET-MAD and D3(BJ), 2 runs (133 to 141 atoms): 806 to 1,031 s each on 16 vCPUs (AMD EPYC, Intel Xeon).", "first guesses at the step's saddles with the learned potential PET-MAD and D3(BJ) (141 atoms): 872 s on 16 vCPUs (Intel Xeon).", "relaxations with a learned potential, and not DFT (131 atoms): 68 s on one shared H100.", "checks of the proposed structures with the learned potential PET-MAD and D3(BJ) (141 atoms): 73 s on 8 vCPUs (AMD EPYC).", "r²SCAN+rVV10 relaxation in our DFT code, with the learned potential PET-MAD choosing the steps, 10 runs (112 to 132 atoms): 32 to 802 s each on 16 vCPUs (AMD EPYC, Intel Xeon).", "r²SCAN+rVV10 single point in our DFT code, with a search for lower electronic states, 13 runs (112 to 133 atoms): 43 to 254 s each on 16 vCPUs (AMD EPYC, Intel Xeon).", "r²SCAN+rVV10 relaxation of a molecule in our DFT code, with the learned potential PET-MAD choosing the steps, 3 runs (1 to 29 atoms): 27 to 43 s each on 8 vCPUs (AMD EPYC).", "r²SCAN+rVV10 single point of a molecule in our DFT code, with a search for lower electronic states, 3 runs (1 to 29 atoms): 20 to 45 s each on 8 vCPUs (AMD EPYC).", "search for the step's paths with the learned potential PET-MAD and D3(BJ) (133 atoms): 9,627 s on 16 vCPUs (Intel Xeon).", "rev-vdW-DF2 single point of a molecule in our DFT code, with a search for lower electronic states, 2 runs (1 to 2 atoms): 17 to 20 s each on 8 vCPUs (AMD EPYC).", "RPBE single point of a molecule in our DFT code, with a search for lower electronic states, 2 runs (1 to 2 atoms): 9 to 10 s each on 8 vCPUs (AMD EPYC).", "HSE06-D3(BJ) single point of a molecule in our DFT code, with a search for lower electronic states, 2 runs (1 to 2 atoms): 9 to 11 s each on 8 vCPUs (AMD EPYC).", "ωB97M-V single point of a molecule in our DFT code, with a search for lower electronic states, 2 runs (1 to 2 atoms): 31 to 33 s each on 8 vCPUs (AMD EPYC).", "rev-vdW-DF2 single point in our DFT code, with a search for lower electronic states, 3 runs (131 to 132 atoms): 36 to 67 s each on 16 vCPUs (AMD EPYC, Intel Xeon 6975P-C).", "RPBE single point in our DFT code, with a search for lower electronic states, 3 runs (131 to 132 atoms): 29 to 75 s each on 16 vCPUs (AMD EPYC, Intel Xeon).", "HSE06-D3(BJ) single point in our DFT code, with a search for lower electronic states (131 atoms): 14 s on one H200.", "ωB97M-V single point in our DFT code, with a search for lower electronic states (131 atoms): 28 s on one H200.", "HSE06-D3(BJ) single point in our DFT code, with a search for lower electronic states, 2 runs (132 atoms): 21 to 22 s each on one H100.", "ωB97M-V single point in our DFT code, with a search for lower electronic states, 2 runs (132 atoms): 27 to 30 s each on one H100.", "r²SCAN+rVV10 force constants by finite differences in our DFT code, 6 runs (131 to 133 atoms): 204 to 977 s each on 16 vCPUs (AMD EPYC, Intel Xeon, Intel Xeon 6975P-C).", "r²SCAN+rVV10 force constants by finite differences in our DFT code, 2 runs (1 to 2 atoms): 34 to 64 s each on 8 vCPUs (AMD EPYC).", "r²SCAN+rVV10 search for saddles and their ends in our DFT code, with the learned potential PET-MAD choosing the steps, 2 runs (133 atoms): 4,386 to 4,983 s each on 16 vCPUs (Intel Xeon).", "rev-vdW-DF2 single points on 4 structures in our DFT code, with a search for lower electronic states (133 atoms): 371 s on 16 vCPUs (AMD EPYC).", "RPBE single points on 4 structures in our DFT code, with a search for lower electronic states (133 atoms): 177 s on 16 vCPUs (AMD EPYC).", "HSE06-D3(BJ) single points on 4 structures in our DFT code, with a search for lower electronic states (133 atoms): 82 s on one H100.", "ωB97M-V single points on 4 structures in our DFT code, with a search for lower electronic states (133 atoms): 115 s on one H100.", "single points of a molecule or a capped cluster in HSE06-D3(BJ), ωB97M-V, r²SCAN+rVV10, in a triple-zeta basis, in our DFT code, 7 runs (1 to 12 atoms): 3 to 13 s each on 8 vCPUs (AMD EPYC, AMD EPYC 9755, Intel Xeon).", "CCSD(T) of a molecule or a capped cluster in a triple-zeta basis, with MP2 in a quadruple-zeta one, in our DFT code, 7 runs (1 to 12 atoms): 2 to 283 s each on 8 vCPUs (AMD EPYC, Intel Xeon)."]}